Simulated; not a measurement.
{"title": "Diffusion of Fe through Ni₃Si, by Ni vacancies", "series": ["Fe in silicides, on a metal's site", "Guests in Ni₃Si, on the Ni site"], "method": "Plane-wave PAW DFT in our DFT code, in a neutral periodic cell of the ideal crystal, of fixed size, at 0 K, with no zero-point energy or spin–orbit coupling. The learned potential PET-MAD-S 1.6 proposed starting structures, and gives none of the values. r²SCAN relaxed them with quicker settings: a 2×2×2 k-mesh, a smearing of 0.2 eV, coarser grids, larger cores for a host's late metals, and plane waves that fade out around 390 eV. r²SCAN's energies are single points at those structures, on a 7×7×7 mesh (interpolated from a coarser one) with that cutoff at 510 eV and a search for lower electronic and magnetic states, and are extrapolated from a smearing of 0.1 eV to none. PBEsol, RPBE and optB86b-vdW gave single points on the coarse mesh, with spin only where r²SCAN has moments and with those structures stretched to each one's own lattice, and take r²SCAN's correction for the mesh.", "search": "The potential found 13 forms and tried 70 paths between them. r²SCAN then made 11 relaxations, screened the saddles that could matter by single points, and made 6 climbing-image elastic bands, from bent starts. No saddle's vibrations were calculated. The search allows one vacancy, within 4.5 Å of the guest, and at most one host atom on a wrong site, so it leaves out clusters of vacancies. This is diffusion through the perfect lattice, while in a real film grain boundaries are often much faster.", "definitions": "The migration barrier is the highest saddle of the lowest path found on which the guest can travel without end, over the defect's lowest form. The pair has to travel as a whole, so the vacancy must also get round the guest, or leave it and come back. A binding energy is positive where the two attract. The activation energies are the highest saddle over the lone guest on its site, with and without the cost of making the vacancy, and hold at low temperature while few guests are paired. But where a vacancy costs less than the binding energy, most guests on these sites are paired in equilibrium, so the one with equilibrium vacancies counts from the pair, and equals the migration barrier. Clusters aren't allowed for. A guest that prefers another sort of site has to pay that difference too. A removed host atom goes to a reservoir at either of two limits. Each is where the host meets that pure element (face-centred cubic Ni; diamond-cubic Si) or, if that comes first, where the other element's vacancies cost nothing. Each method has its own limits, which are named as in r²SCAN. These are outer bounds, which ignore antisites, the host's other compounds and any that the guest would form. A relaxation volume is by how much the defect would swell a free crystal, and directions are on the conventional cell's three axes.", "known_errors": "Against measurements, the main method's activation energies with equilibrium vacancies, taken at a pure element's chemical potential or midway between the two and not at these records' narrower limits, were 51% off on average (2.25 eV, and at worst 101% too high, for Mo in MoSi₂) for 10 cases in TiC, ZrC, NbC, NiAl, MoSi₂, TiSi₂, CoSi₂ and TiN, and 9 were too high. That misses our mark for the values. The other functionals erred alike. The cell's size and the search's limits explain a part. The rest, which wasn't tested, is probably that real samples are off stoichiometry, and diffuse by clusters of defects or along boundaries. So diffusion in a real film may be many decades faster. The barrier wasn't checked apart from the other terms. In tests, a final mesh 1.6 times as dense moved 9 barriers by 0.01 eV on average (0.4% of their size, and 0.03 eV at most), and 21 vacancies' formation energies by 0.03 eV on average (1.4% of their size, and 0.13 eV at most). Cells of twice the size moved 14 barriers by 0.09 eV on average (3.0% of their size, and 0.39 eV at most), and 12 vacancies' formation energies by 0.07 eV on average (2.3% of their size, and 0.29 eV at most). VASP in our DFT code's place moved 7 barriers by 0.01 eV on average (0.3% of their size, and 0.02 eV at most), and 4 vacancies' formation energies by 0.01 eV on average (0.3% of their size, and 0.02 eV at most). The search can miss a lower path or form. Of 53 routes that a test searched again, twice as hard and with other potentials, 4 ended with a saddle or a resting form over 0.1 eV lower, and 2 with one that much higher, by up to 23% of the barrier. Binding energies are less sure in proportion. The denser mesh moved 7 of them by 0.03 eV on average (9% of their size, and 0.06 eV at most), and the larger cells moved 10 by 0.04 eV (10%, and 0.14 eV at most).", "doubts": ["Some of these results are doubtful; see the notes after them."], "host": {"name": "Ni₃Si", "structure": "Cu₃Au type", "space_group": "Pm-3m (221)", "r²SCAN lattice constants, Å": [3.464, 3.464, 3.464], "r²SCAN bulk modulus, GPa": 240, "supercell": "108 sites, at least 10.39 Å from their images", "formation energy, eV per atom": {"r²SCAN": -0.43, "PBEsol": -0.53, "RPBE": -0.43, "optB86b-vdW": -0.45}, "r²SCAN mean Bader charges, e": {"Ni": -0.16, "Si": 0.47}, "r²SCAN chemical potentials, in eV from the pure elements'": {"Ni-rich": {"Ni": 0.0, "Si": -1.74}, "Si-rich": {"Ni": -0.58, "Si": 0.0}}}, "values": {"migration barrier, eV": {"r²SCAN": 1.14, "PBEsol": 1.11, "RPBE": 0.91, "optB86b-vdW": 0.99}, "vacancy's formation energy, eV": {"against pure Ni": {"r²SCAN": 1.57, "PBEsol": 1.7, "RPBE": 1.43, "optB86b-vdW": 1.56}, "Ni-rich": {"r²SCAN": 1.57, "PBEsol": 1.7, "RPBE": 1.43, "optB86b-vdW": 1.56}, "Si-rich": {"r²SCAN": 0.99, "PBEsol": 1.0, "RPBE": 0.86, "optB86b-vdW": 0.96}}, "activation energy with equilibrium vacancies, eV": {"Ni-rich": {"r²SCAN": 2.65, "PBEsol": 2.79, "RPBE": 2.33, "optB86b-vdW": 2.53}, "Si-rich": {"r²SCAN": 2.07, "PBEsol": 2.09, "RPBE": 1.76, "optB86b-vdW": 1.93}}, "binding energy of the lowest pair, eV": {"r²SCAN": 0.05, "PBEsol": 0.02, "RPBE": 0.01, "optB86b-vdW": 0.01}, "activation energy at a fixed concentration of vacancies, eV": {"r²SCAN": 1.09, "PBEsol": 1.09, "RPBE": 0.9, "optB86b-vdW": 0.97}, "r²SCAN binding energy of a pair 4.24 Å apart, partly with the quicker settings, eV": -0.01, "the path's highest hop that moves the guest": {"in which": "the guest moves 2.22 Å", "its top over the lowest pair, eV": {"r²SCAN": 0.73, "PBEsol": 0.85, "RPBE": 0.64, "optB86b-vdW": 0.74}}, "directions": "That barrier is for travel in all three dimensions.", "agreement": "r²SCAN, PBEsol, RPBE and optB86b-vdW put the migration barrier from 0.91 to 1.14 eV, a spread of 20% of r²SCAN's value."}, "rates": {"about": "Each is log₁₀ of a rate in s⁻¹, as ν exp(−E/kT) with that functional's energy. ν is 4.1 THz, the frequency in a sine-shaped well of the limiting hop's r²SCAN height, length and mass. That leaves out the entropy and the number of equivalent hops, which can add two or more decades, and an error of 0.1 eV is 0.75 decades at 400 °C.", "one pair's passages over the highest saddle": {"100 °C": {"r²SCAN": -2.7, "PBEsol": -2.3, "RPBE": 0.3, "optB86b-vdW": -0.7}, "400 °C": {"r²SCAN": 4.1, "PBEsol": 4.3, "RPBE": 5.8, "optB86b-vdW": 5.2}, "800 °C": {"r²SCAN": 7.3, "PBEsol": 7.4, "RPBE": 8.3, "optB86b-vdW": 8.0}}}, "the lowest form, in r²SCAN": {"form": "The guest is on a site of Ni, 0.12 Å from its centre. Empty site: Ni (2.3 Å from the guest).", "guest's nearest atoms' distances, Å": {"Ni": [2.4, 2.4, 2.43, 2.46, 2.48, 2.48, 2.54], "Si": [2.46, 2.46, 2.56, 2.56]}, "guest's Bader charge, e": 0.37, "guest's Bader volume, Å³": 10.6, "guest's moment, μB": 2.63, "relaxation volume, Å³": -1.3, "atoms around the guest (x y z from it, Å)": "Ni 1.73 0.06 1.66; Ni -1.73 0.06 1.66; Ni 0.00 -1.63 -1.80; Ni 0.00 1.81 1.66; Si 1.80 -1.67 -0.07; Si -1.80 -1.67 -0.07; Ni 1.73 0.10 -1.77; Ni -1.73 0.10 -1.77; Ni 0.00 1.83 -1.75; Si -1.76 1.86 -0.05; Si 1.76 1.86 -0.05; Ni 0.00 -3.26 -0.03; Ni 0.00 0.04 3.37; Ni 3.46 0.11 -0.06; Ni -3.47 0.11 -0.06"}, "the highest saddle, in r²SCAN": {"on a hop in which": "an atom of Ni moves 2.39 Å", "that atom's nearest atoms' distances, Å": {"Si": [2.23, 2.23], "Fe": [2.29], "Ni": [2.34, 2.56, 2.57, 2.75, 2.75]}, "guest's nearest atoms' distances, Å": {"Ni": [2.29, 2.41, 2.41, 2.43, 2.43, 2.44, 2.44], "Si": [2.5, 2.5, 2.51, 2.57]}, "guest's Bader charge, e": 0.33, "guest's Bader volume, Å³": 10.1, "guest's moment, μB": 2.6, "relaxation volume, Å³": 0.9, "atoms around the guest (x y z from it, Å)": "Ni 0.97 -0.97 1.83; Ni 1.74 0.01 -1.67; Ni -0.01 -1.74 -1.67; Ni -0.02 1.77 -1.67; Ni -1.77 0.02 -1.67; Ni 0.09 1.63 1.82; Ni -1.63 -0.10 1.82; Si 1.75 1.79 0.08; Si -1.79 -1.75 0.08; Si -1.77 1.77 0.11; Si 1.82 -1.82 -0.05; Ni 3.34 0.00 0.15; Ni -0.01 -3.34 0.15; Ni -0.01 0.01 -3.35; Ni -0.01 3.44 0.12; Ni -3.44 0.01 0.12"}, "path": {"about": "Energies here are r²SCAN's with the quicker settings, over form A, which is the lowest with the final ones. These hops can be repeated without end, and each round advances the guest by 2.0 Å along [1 -1 -1] on average.", "forms": {"A": {"energy, eV": 0.0, "form": "The guest is on a site of Ni, 0.12 Å from its centre. Empty site: Ni (2.3 Å from the guest)."}, "B": {"energy, eV": 0.05, "form": "The guest is on a site of Ni, 0.0 Å from its centre. Empty site: Ni (3.5 Å from the guest)."}}, "hops": [{"from": "A", "to": "B", "in which": "an atom of Ni moves 2.29 Å", "top, eV": 1.0}, {"from": "B", "to": "A", "in which": "an atom of Ni moves 2.29 Å", "top, eV": 1.0}, {"from": "A", "to": "A", "in which": "the guest moves 2.22 Å", "top, eV": 0.74}, {"from": "A", "to": "A", "in which": "an atom of Ni moves 2.39 Å", "top, eV": 1.14}]}, "notes_on_the_results": {"doubts": ["A host atom's hop limits the path, and atoms can take wrong sites well under its top. Cycles with two host atoms on wrong sites weren't tried, so the barrier is an upper bound."]}, "run_times": ["r²SCAN relaxation of the perfect supercell, in our DFT code (108 atoms): 38 s on 16 vCPUs (AMD EPYC).", "r²SCAN single points at the full cutoff, on the fine mesh with a search for lower electronic states, and on the coarse mesh, in our DFT code, 9 runs (107 to 108 atoms): 40 to 80 s each on one H100.", "single points in PBEsol, RPBE, optB86b-vdW, in our DFT code, 4 runs (107 to 108 atoms): 24 to 155 s each on one H100.", "relaxations of a reference crystal or molecule in each functional, in our DFT code, 8 runs (1 to 8 atoms): 6 to 20 s each on 8 vCPUs (AMD EPYC).", "a search for forms and paths with the learned potential PET-MAD-S 1.6, which only proposes structures (107 atoms): 1,140 s on 8 vCPUs (AMD EPYC).", "a stretch of the search for the lowest path, which is many r²SCAN relaxations and elastic bands, in our DFT code (107 atoms): 211 s on one H100.", "a search for single sites' forms with the learned potential PET-MAD-S 1.6, which only proposes structures, 2 runs (107 to 108 atoms): 57 to 270 s each on 4 vCPUs (Intel Xeon).", "r²SCAN relaxations of one site, in our DFT code, 2 runs (107 to 108 atoms): 102 to 257 s each on 8 vCPUs (AMD EPYC, AMD EPYC 9755)."]}